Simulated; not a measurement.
{"step": "Ti(CH2)Cl3* → TiCl3* + CH2*", "face": "γ-TiAl(110)", "about": "Part of a network of reactions for the thermal atomic layer deposition of TiAl on itself. The slab was cut from the crystal at rev-vdW-DF2's lattice (a = 2.808, c = 4.064 Å), and is 8.4 Å thick, with its lowest 57% of atoms held and Al outermost. Its indices are those of the usual four-atom cell, whose a is √2 times that one. In rev-vdW-DF2 it had the lowest surface energy, by only 1 to 3%, of 8 endings of 5 low-index faces that aren't polar, each in its smallest cell, at chemical potentials midway between those of the film's equilibria with its two neighbouring solids. In rev-vdW-DF2's tests of this slab with Cl, CO and an adatom, a finer k-mesh than the energies' moved an energy of adsorption by up to 0.02 eV (1.3%), a wider cell (where the site was the same) by 0.02 eV (1.4%), and more held layers by 0.09 eV (6.0%), where the percentages are of those energies' mean size. The film is taken to be this form of the crystal, though it may grow in another, or be amorphous. The clean slab has no moment in rev-vdW-DF2, but r²SCAN+rVV10 has a magnetic state that is 5 meV an atom lower, which isn't used.", "method": "Plane-wave PAW DFT in our DFT code. rev-vdW-DF2 made the structures and vibrations, from starts that learned potentials proposed, and r²SCAN+rVV10, optB88-vdW and RPBE are single points on those structures. optB88-vdW is close kin to rev-vdW-DF2, so their agreement shows little, and RPBE has no dispersion, so it binds large fragments too weakly. A star marks what is adsorbed. Each fragment is alone in its cell on a clean face, where a film that grows is crowded and rough. Energies are electronic, with no zero-point energy unless they say so. The slab is Al48Ti36, with its lowest 48 atoms held, in a cell of 1.37 nm² by 25 Å, with a dipole correction. Its k-mesh is 2×2 shifted for structures and 3×3 for energies, which are extrapolated from a Gaussian smearing of 0.2 eV. Each energy had a search for lower electronic states. rev-vdW-DF2's also tested for a magnet, and the other methods have spin only where it found one. Wavenumbers are with the slab held still, so by the reduced mass the stretch of a bond to one of its atoms is too low, by up to about half where that atom is much the lighter. Reactants and products are each at their lowest found, and apart, from runs that aren't among those timed here. Atoms count as bonded within 1.22 times the sum of their covalent radii plus 0.1 Å, and hollows of different stacking aren't told apart.", "search": "The learned potential PET-MAD began 18 scans and 40 guesses with the bonds half made, and refined the lowest, which it also tried at 24 other places. Another learned potential climbed from 32 copies of the lowest tops. DFT tried 2 of the lowest paths, and a lower one may exist. Moves between sites and conformers are taken to be faster than the step. One calculator jumped between all these structures, which is the likely cause of any warning on its trajectory's energy.", "known_errors": ["Against 15 barriers of small molecules on Ru, Rh, Ir and NiAl, derived from measurements (three are those of functionals that match molecular beams, one of them RPBE), the mean absolute error was 0.41 eV (46% of the mean size) in rev-vdW-DF2, 0.50 (55%) in r²SCAN+rVV10, 0.35 (39%) in optB88-vdW and 0.16 (18%) in RPBE. On average rev-vdW-DF2 put the 7 from the gas 0.56 eV (77%) too low, the 5 splittings on the surface 0.29 eV (31%) too low and the 3 recombinations 0.28 eV (22%) too high. In rev-vdW-DF2, 29 differences between them of over 0.2 eV (0.87 on average) were 58% off, and 86% had the right sign. So rev-vdW-DF2 missed our pass mark (0.2 eV and 25%, with differences under 50% off and 85% right in sign). RPBE met it. Trends between faces are barely tested. No measured case had a halogen, a precursor or a large ligand, or was on Mo or a silicide.", "In all 26 whole reactions that were checked against tabulated enthalpies (of metal halides, carbonyls and RuO₄), all four methods put the way from the gaseous precursor to the film too far uphill, by a mean 1.6 to 1.9 eV a molecule (47% to 57% of the mean size). Their spread doesn't show this error, and how it's shared among the steps is unknown.", "A random 162 steps were searched again on PET-MAD alone, about three times as hard and from another seed. In rev-vdW-DF2 its top was over 0.1 eV lower (about 14% of a typical barrier) in 24, and that much higher in 11. Only 10 of the lower ones were converged saddles that lead to the products, and those were at most 0.5 eV lower.", "As a test of the program alone, VASP made r²SCAN+rVV10 single points on the same structures for 1099 steps of smaller fragments without spin. Its barriers differed from our DFT code's by a mean 0.004 eV (0.6% of their mean size), and by at most 0.03."], "outcome": "The top is a saddle that was converged on DFT's forces, with a negative curvature along its mode. DFT relaxations from its two sides gave the structures before and after it. Those could stop at 0.05 eV/Å, so either may be a shelf and no true minimum.", "top_above_the_reactants_eV": {"rev-vdW-DF2": 0.28, "r²SCAN+rVV10": 0.3, "optB88-vdW": 0.22, "RPBE": 0.16, "range": "0.14 eV, 58% of their mean size (0.08 eV without RPBE)"}, "reaction_energy_eV": {"rev-vdW-DF2": -0.27, "r²SCAN+rVV10": -0.26, "optB88-vdW": -0.24, "RPBE": -0.33, "range": "0.09 eV, 33% of their mean size (0.03 eV without RPBE)", "signs": "agree"}, "rates": {"about": "By transition-state theory, at kT/h over the highest in free energy of the top and the two sides, with no tunnelling, diffusion or count of equivalent paths. Where two fragments meet, a constant is per site, and is to be multiplied by both coverages. The adsorbate's atoms vibrate harmonically on a rigid slab, with imaginary modes and those under 50 cm⁻¹ raised to that, which understates the entropy of what is loosely bound.", "°C": [200, 300, 400], "forward": {"rev-vdW-DF2_zero_point_change_to_the_top_eV": 0.01, "rev-vdW-DF2_prefactor_over_the_top_at_300_°C_per_s": "7.9e+12", "log10_rate_constant_per_s": {"rev-vdW-DF2": [9.8, 10.4, 10.8], "r²SCAN+rVV10": [9.6, 10.2, 10.6], "optB88-vdW": [10.4, 10.9, 11.2], "RPBE": [11.1, 11.4, 11.7], "range": [1.5, 1.2, 1.1], "range_without_RPBE": [0.8, 0.7, 0.6]}}, "backward": {"rev-vdW-DF2_zero_point_change_to_the_top_eV": 0.01, "rev-vdW-DF2_prefactor_over_the_top_at_300_°C_per_s": "3.4e+12", "log10_rate_constant_per_s": {"rev-vdW-DF2": [6.6, 7.7, 8.4], "r²SCAN+rVV10": [6.5, 7.6, 8.3], "optB88-vdW": [7.5, 8.4, 9.0], "RPBE": [7.3, 8.2, 8.9], "range": [1.0, 0.8, 0.7], "range_without_RPBE": [1.0, 0.8, 0.7]}}}, "in_rev-vdW-DF2": {"apart": {"Ti(CH2)Cl3*": "Ti to 4 Al and 1 Ti; C to 2 Al and 1 Ti; Cl to 1 Al (×3)", "TiCl3*": "Ti to 4 Al and 1 Ti; Cl to 1 Al (×3)", "CH2*": "C to 2 Al and 2 Ti; H to 1 Ti"}, "along_the_path": {"before": {"eV_against_the_top_on_the_structures_mesh": -0.24, "parting_Ti1–C2_Å": 2.43, "bonded": "Ti to 4 Al and 1 Ti; C to 2 Al; Cl to 1 Al (×3)"}, "top": {"eV_against_the_top_on_the_structures_mesh": 0.0, "parting_Ti1–C2_Å": 3.92, "bonded": "Ti to 4 Al and 1 Ti; C to 2 Al; Cl to 1 Al (×3)"}, "after": {"eV_against_the_top_on_the_structures_mesh": -0.01, "parting_Ti1–C2_Å": 4.03, "bonded": "Ti to 4 Al and 1 Ti; C to 2 Al and 1 Ti; Cl to 1 Al (×3)"}}, "at_the_top": {"bonds_to_the_slab_Å": {"Ti1–Ti(s)": [2.69], "Ti1–Al(s)": [2.82, 2.9, 2.95, 2.95], "C2–Al(s)": [1.99, 1.99], "Cl5–Al(s)": [2.56], "Cl6–Al(s)": [2.39], "Cl7–Al(s)": [2.44]}, "own_bonds_Å": {"C2–H3": 1.11, "C2–H4": 1.1, "Ti1–Cl5": 2.33, "Ti1–Cl6": 2.39, "Ti1–Cl7": 2.38}, "bader_charge_e": -2.43, "bader_charges_e": {"Ti1": 1.17, "C2": -1.46, "H3": 0.04, "H4": 0.03, "Cl5": -0.71, "Cl6": -0.74, "Cl7": -0.74}, "work_function_eV": {"clean": 4.29, "with_it": 4.55}, "d_band_centre_of_the_bonded_atoms_when_clean_eV": 1.13, "largest_move_of_a_slab_atom_Å": 0.2, "wavenumbers_cm-1": "50 62 71 93 118 120 132 152 159 181 294 297 349 392 462 474 571 749 1271 2899 3020", "structure_Å": "Ti1 0.00 0.00 1.50; C2 2.58 2.92 1.16; H3 1.71 2.93 1.84; H4 3.50 2.93 1.76; Cl5 -1.06 1.84 2.45; Cl6 -1.57 -1.54 2.43; Cl7 1.91 -1.02 2.49; Ti(s) 0.01 0.09 -1.19; Al(s) 2.22 -1.32 0.08; Al(s) -2.08 -1.31 0.11; Al(s) 2.16 1.35 0.01; Al(s) -1.99 1.57 0.08; Al(s) 2.06 4.51 0.08"}}, "doubts": ["Some of these results are doubtful; see the notes after them."], "notes_on_the_results": {"doubts": ["TiCl3* has a moment, but r²SCAN+rVV10 would make the whole slab a magnet. So that method ran without spin, and its energy includes rev-vdW-DF2's change with spin, of -0.01 eV.", "TiCl3* has a moment in RPBE that differs from rev-vdW-DF2's by over 2 μB, so that energy may include the slab's own magnetism.", "On a rigid slab the saddle has no imaginary mode, so its lowest one is left out of the rates."]}, "run_times": ["a search for a fragment's poses with the learned potential PET-MAD (91 atoms): 595 s on 16 vCPUs (AMD EPYC).", "a search for a step's saddles with the learned potential PET-MAD (91 atoms): 709 s on 16 vCPUs (Intel Xeon).", "rev-vdW-DF2 search for a saddle and its ends in our DFT code, with the learned potential PET-MAD choosing the steps, 2 runs (91 atoms): 398 to 549 s each on 16 vCPUs (AMD EPYC, Intel Xeon).", "rev-vdW-DF2 relaxation of a slab in our DFT code (84 atoms): 24 s on 16 vCPUs (AMD EPYC).", "rev-vdW-DF2 single point on a slab in our DFT code, with a search for lower electronic states, 3 runs (84 to 91 atoms): 22 to 260 s each on 16 vCPUs (AMD EPYC).", "r²SCAN+rVV10 single point on a slab in our DFT code, with a search for lower electronic states, 2 runs (84 to 91 atoms): 85 to 575 s each on 16 vCPUs (AMD EPYC, Intel Xeon).", "optB88-vdW single point on a slab in our DFT code, with a search for lower electronic states, 2 runs (84 to 91 atoms): 35 to 44 s each on 16 vCPUs (AMD EPYC).", "RPBE single point on a slab in our DFT code, with a search for lower electronic states, 2 runs (84 to 91 atoms): 26 to 76 s each on 16 vCPUs (AMD EPYC).", "searches for saddles and their ends with a learned potential, and not DFT (91 atoms): 24 s on one shared H100.", "rev-vdW-DF2 force constants of an adsorbate by finite differences in our DFT code, 2 runs (91 atoms): 324 to 1,084 s each on 16 vCPUs (AMD EPYC, Intel Xeon)."]}